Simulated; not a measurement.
{"formula": "Sr2Zn3O5", "space_group": "Immm", "property": "infrared spectrum", "method": {"name": "r²SCAN, from the harmonic vibrations at Γ and the Born charges", "program": "dft", "known_error": "In our tests of r²SCAN on 200 measured infrared and Raman lines of 41 crystals, half of the frequencies were within 1.6% and nine in ten within 7%, soft ones worst, but no intensity was compared with a measurement."}, "notes": ["By symmetry, the optical modes are 4Ag + 4B2g + 4B3g, seen in Raman spectra alone; and 5B1u + 5B2u + 5B3u, seen in infrared spectra alone.", "Only a few kinds of bond are examined in naming a mode's motion, so it may also stretch others.", "The lines are at their harmonic, transverse frequencies, and a negative one is imaginary. Stability away from Γ wasn't calculated. Intensities are areas, averaged over directions and for a mole of the formula as it's written. A relative one has the largest as 100, and is null where symmetry forbids the line. Brackets give the direction of the field that is absorbed. Only the main shares of the kinetic energy are given.", "The remaining notes are on the crystal's structure and ground state.", "The gap of an oxide of Zn, Cd, In or tetravalent Sn in r²SCAN is often half the real one."], "caution": "Some of these results are doubtful; see the notes after them.", "values": {"infrared_active_lines": 15, "strongest_line_cm-1": 196, "its_intensity_km_per_mol": 1667, "total_intensity_km_per_mol": 5889, "highest_polar_longitudinal_frequency_cm-1": 648, "lines": [{"frequency_cm-1": -29, "symmetry": "B3u (∥ a)", "relative_intensity": 3, "raman_active": false, "kinetic_energy": "O 97%"}, {"frequency_cm-1": 69, "symmetry": "B2g", "relative_intensity": null, "raman_active": true, "kinetic_energy": "Sr 54%, O 41%"}, {"frequency_cm-1": 82, "symmetry": "B3u (∥ a)", "relative_intensity": 0, "raman_active": false, "kinetic_energy": "Zn 64%, O 18%, Sr 18%"}, {"frequency_cm-1": 106, "symmetry": "B3g", "relative_intensity": null, "raman_active": true, "kinetic_energy": "Sr 93%"}, {"frequency_cm-1": 114, "symmetry": "B2u (∥ b)", "relative_intensity": 4, "raman_active": false, "kinetic_energy": "Zn 75%, Sr 18%"}, {"frequency_cm-1": 118, "symmetry": "B2g", "relative_intensity": null, "raman_active": true, "kinetic_energy": "O 52%, Sr 46%"}, {"frequency_cm-1": 130, "symmetry": "B3u (∥ a)", "relative_intensity": 7, "raman_active": false, "kinetic_energy": "Zn 58%, Sr 38%"}, {"frequency_cm-1": 159, "symmetry": "B2u (∥ b)", "relative_intensity": 1, "raman_active": false, "kinetic_energy": "Zn 56%, Sr 41%"}, {"frequency_cm-1": 163, "symmetry": "B2g", "relative_intensity": null, "raman_active": true, "kinetic_energy": "Zn 88%"}, {"frequency_cm-1": 166, "symmetry": "Ag", "relative_intensity": null, "raman_active": true, "kinetic_energy": "Sr 94%"}, {"frequency_cm-1": 166, "symmetry": "B1u (∥ c)", "relative_intensity": 10, "raman_active": false, "kinetic_energy": "Sr 58%, Zn 30%"}, {"frequency_cm-1": 193, "symmetry": "B3g", "relative_intensity": null, "raman_active": true, "kinetic_energy": "Zn 92%"}, {"frequency_cm-1": 196, "symmetry": "B2u (∥ b)", "relative_intensity": 100, "raman_active": false, "kinetic_energy": "O 83%, Zn 16%", "motion": "stretches Zn–O"}, {"frequency_cm-1": 217, "symmetry": "Ag", "relative_intensity": null, "raman_active": true, "kinetic_energy": "Zn 92%"}, {"frequency_cm-1": 232, "symmetry": "B3u (∥ a)", "relative_intensity": 40, "raman_active": false, "kinetic_energy": "O 82%, Zn 15%"}, {"frequency_cm-1": 236, "symmetry": "B1u (∥ c)", "relative_intensity": 2, "raman_active": false, "kinetic_energy": "Zn 84%"}, {"frequency_cm-1": 268, "symmetry": "B3g", "relative_intensity": null, "raman_active": true, "kinetic_energy": "O 99%"}, {"frequency_cm-1": 321, "symmetry": "B3u (∥ a)", "relative_intensity": 44, "raman_active": false, "kinetic_energy": "O 82%, Zn 18%", "motion": "stretches Zn–O"}, {"frequency_cm-1": 326, "symmetry": "B2u (∥ b)", "relative_intensity": 21, "raman_active": false, "kinetic_energy": "O 91%", "motion": "stretches Zn–O"}, {"frequency_cm-1": 330, "symmetry": "B1u (∥ c)", "relative_intensity": 79, "raman_active": false, "kinetic_energy": "O 78%, Zn 22%"}, {"frequency_cm-1": 359, "symmetry": "Ag", "relative_intensity": null, "raman_active": true, "kinetic_energy": "O 96%"}, {"frequency_cm-1": 413, "symmetry": "B2u (∥ b)", "relative_intensity": 7, "raman_active": false, "kinetic_energy": "O 99%", "motion": "stretches Zn–O"}, {"frequency_cm-1": 427, "symmetry": "B2g", "relative_intensity": null, "raman_active": true, "kinetic_energy": "O 95%", "motion": "stretches Zn–O"}, {"frequency_cm-1": 455, "symmetry": "B1u (∥ c)", "relative_intensity": 4, "raman_active": false, "kinetic_energy": "O 88%"}, {"frequency_cm-1": 500, "symmetry": "B3g", "relative_intensity": null, "raman_active": true, "kinetic_energy": "O 98%", "motion": "stretches Zn–O"}, {"frequency_cm-1": 581, "symmetry": "B1u (∥ c)", "relative_intensity": 31, "raman_active": false, "kinetic_energy": "O 91%", "motion": "stretches Zn–O"}, {"frequency_cm-1": 610, "symmetry": "Ag", "relative_intensity": null, "raman_active": true, "kinetic_energy": "O 95%", "motion": "stretches Zn–O"}]}, "structure": {"cell": {"a": 3.361, "b": 4.2, "c": 18.297}, "sites": [["Sr", "4i", 0, 0, 0.3932], ["Zn", "2a", 0, 0, 0], ["Zn", "4i", 0, 0, 0.2146], ["O", "2d", 0.5, 0, 0.5], ["O", "4i", 0, 0, 0.1061], ["O", "4j", 0.5, 0, 0.2777]], "relaxed_in": "r²SCAN", "starting_structure": "a calculated one from the Open Quantum Materials Database"}, "ground_state": {"method": "r²SCAN", "program": "dft", "energy_above_hull_meV_per_atom": 82, "magnetic_order": "none"}, "notes_on_the_results": {"notes": ["The Born charges, as means over directions and each element's atoms, are 2.51 for Sr, 2.11 for Zn and −2.27 for O. A line's dipole needn't follow from the mean Born charges, since their principal values run from 0.69 to 2.77 for Zn and from −2.79 to −1.71 for O.", "The lowest vibration at Γ, at 29i cm⁻¹, is too near zero to tell whether the crystal would distort."]}, "run_times": {"this_property": ["r²SCAN DFPT Γ-point phonons, permittivity and Born charges with their ground state (10 atoms, 128 k-points, further k-points of its own for the field's response): 56 s on 16 vCPUs (AMD EPYC).", "r²SCAN DFPT Γ-point phonons with their ground state (10 atoms, 480 k-points): 51 s on 16 vCPUs (AMD EPYC).", "Together these used 29 vCPU-minutes."]}}